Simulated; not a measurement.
{"formula": "GdHBrCl", "space_group": "P-3m1", "property": "band gap", "method": {"name": "HSE06, without phonons or spin–orbit coupling", "program": "dft", "known_error": "In our tests on ten ionic halides to which it gave 4 to 6 eV, HSE06 was 1.1 to 2.6 eV narrower than the measured band gap."}, "notes": ["Whether the gap is direct is judged in the zone of the magnetic cell, which is 4 times as large as the crystal's primitive cell and folds its bands.", "HSE06 with spin–orbit coupling isn't set up here for magnets.", "The remaining notes are on the crystal's structure and ground state.", "r²SCAN+rVV10 can choose the wrong magnetic order, or give one to a crystal that really has none."], "structure": {"cell": {"a": 3.824, "c": 13.444}, "sites": [["Gd", "2c", 0, 0, 0.2379], ["H", "2d", "1/3", "2/3", 0.2394], ["Br", "2d", "1/3", "2/3", 0.6178], ["Cl", "2d", "1/3", "2/3", 0.8911]], "relaxed_in": "r²SCAN+rVV10", "starting_structure": "a calculated one from the Open Quantum Materials Database"}, "values": {"band_gap_eV": 4.89, "gap_type": "direct", "least_direct_gap_eV": 4.89, "band_gap_with_spin_orbit_eV": null}, "ground_state": {"method": "r²SCAN+rVV10", "program": "dft", "energy_above_hull_meV_per_atom": 0, "band_gap_eV": 3.47, "magnetic_order": "antiferromagnetic"}, "run_times": {"this_property": ["HSE06 single point with band energies (32 atoms, 8 k-points, bands at 4 k-points, spin-polarised): 92 s on 16 vCPUs (Intel Xeon)."]}}